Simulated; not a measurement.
{"formula": "BiInSe3", "space_group": "R3m", "property": "electronic permittivity and Born charges", "method": {"name": "HSE06 perturbation theory, with the ions held, on the structure from r²SCAN+rVV10", "program": "dft", "known_error": "In our tests of HSE06 on 19 crystals without moments, the electronic permittivity was typically 2% from the measured one, and at worst 35% too low."}, "notes": ["The structure's stability wasn't tested in HSE06.", "The remaining notes are on the crystal's structure and ground state.", "The ground state's two gaps alone don't show whether spin–orbit coupling has inverted the bands.", "Without spin–orbit coupling, the gap in r²SCAN+rVV10 of a compound of Pb, Bi or Po can be far wider than the real one, as it is in PbTe and Bi₂Te₃.", "With spin–orbit coupling a gap in r²SCAN+rVV10 is usually too narrow, unless the bands are inverted, so it needn't be nearer the real one than the gap without."], "caution": "Some of these results are doubtful; see the notes after them.", "values": {"electronic_permittivity": null, "refractive_index": null, "principal_refractive_indices": null, "birefringence": null, "reflectance_below_the_gap": null, "electronic_polarisability_Å3_per_formula_unit": null, "electronic_permittivity_tensor": null, "born_charges_e": null}, "structure": {"cell": {"a": 4.046, "c": 28.747}, "sites": [["Bi", "3a", 0, 0, 0], ["In", "3a", 0, 0, 0.2021], ["Se", "3a", 0, 0, 0.3886], ["Se", "3a", 0, 0, 0.5968], ["Se", "3a", 0, 0, 0.8233]], "relaxed_in": "r²SCAN+rVV10", "starting_structure": "a calculated one from the Materials Project"}, "ground_state": {"method": "r²SCAN+rVV10", "program": "dft", "energy_above_hull_meV_per_atom": 4, "magnetic_order": "none"}, "notes_on_the_results": {"notes": ["The numbers that follow are only as calculated, and are too unsure to count as results. The response to a field didn't converge with the k-points of our usual mesh, and no finer one was run.", "Electronic permittivity ε∞, with the ions held: 11.71 in the plane of a and b and 8.43 along c, with a mean of 10.62. Well below the gap and above the vibrations, the mean gives a refractive index of 3.259, and the birefringence is 0.519, with the lower index for a field along c.", "Born charges in e, as means over directions: Bi +4.63 (principal values +2.14, +5.88 and +5.88), In +4.10 (principal values +2.87, +4.71 and +4.71), Se1 −2.60 (principal values −3.58, −3.58 and −0.65), Se2 −3.86 (principal values −4.37, −4.37 and −2.84), Se3 −2.27 (principal values −2.64, −2.64 and −1.53).", "Where the gap without exact exchange is narrow or closed, as it is here, HSE06's electronic permittivity can be far off.", "Spin–orbit coupling may invert the bands, and these values, which leave it out, could then be far off."]}, "run_times": {"this_property": ["HSE06 single point (5 atoms, 64 k-points): 21 s on 16 vCPUs (AMD EPYC).", "HSE06 DFPT permittivity and Born charges with their ground state (5 atoms, 64 k-points): 5.9 min on 16 vCPUs (AMD EPYC).", "Together these used 1.7 vCPU-hours."]}}